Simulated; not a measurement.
{"material": "amorphous Co₅₀Ti₅₀", "nominal_atomic_percent": {"Co": 50, "Ti": 50}, "how_its_cells_were_made": "The learned potential PET-OMat-S 1.0 cooled 4 melts of about 100 atoms (starting temperature 1500 to 1700 K) at 12 to 13 K/ps, with its pressure corrected to DFT's, to 45% of their starting temperature, and then to 300 K in a few ps. VASP, in r²SCAN at one k-point, with collinear spin from a ferromagnetic start, then relaxed each glass's atoms and volume at 0 K. So fast a quench leaves more disorder than a real glass has, and the composition may really crystallise or unmix.", "cell": "Number 4 of 4. One cell's values scatter about the glass's.", "atoms_in_the_cell": {"Co": 50, "Ti": 50}, "structure": {"method": "A learned potential's quench, relaxed in r²SCAN by VASP.", "cubic_cell_side_angstrom": 10.997, "positions_angstrom": {"Co": [[8.67, 7.04, 6.57], [2.6, 9.35, 10.88], [4.92, 10.93, 4.42], [10.72, 5.42, 6.57], [3.57, 5.45, 2.62], [7.73, 8.41, 4.58], [10.82, 7.14, 10.16], [10.12, 3.57, 8.3], [3.52, 1.45, 7.37], [7.21, 4.57, 7.96], [9.8, 9.05, 5.65], [7.12, 3.19, 1.35], [5.55, 0.79, 9.17], [5.31, 9.77, 10.83], [5.43, 9.28, 8.22], [2.25, 3.39, 8.22], [2.2, 1.56, 5.27], [2.34, 5.75, 6.96], [7.77, 4.2, 4.0], [10.43, 2.3, 0.92], [7.06, 7.91, 9.91], [10.88, 0.04, 2.53], [10.71, 4.87, 0.05], [2.12, 7.68, 8.96], [1.17, 9.67, 7.07], [8.14, 6.67, 2.74], [7.61, 9.35, 6.84], [2.41, 4.35, 10.76], [10.1, 1.12, 9.36], [8.52, 6.08, 0.41], [3.52, 8.98, 3.91], [8.05, 1.3, 10.6], [1.83, 7.16, 2.81], [4.49, 6.1, 0.67], [5.67, 7.46, 3.3], [2.27, 2.31, 1.37], [4.36, 1.54, 2.55], [4.64, 1.99, 5.21], [3.22, 3.79, 6.12], [7.2, 2.32, 5.88], [9.21, 8.45, 8.5], [9.23, 2.15, 4.37], [10.5, 4.28, 4.14], [2.21, 7.83, 5.48], [6.09, 3.04, 10.01], [4.98, 5.63, 6.92], [7.55, 10.1, 0.9], [9.7, 1.73, 6.66], [3.68, 0.38, 0.51], [9.82, 10.74, 0.24]], "Ti": [[3.98, 6.39, 4.7], [9.22, 4.17, 2.09], [6.95, 6.23, 5.15], [4.43, 3.6, 0.99], [5.78, 0.34, 6.85], [6.19, 10.01, 2.84], [0.8, 9.08, 1.35], [0.44, 2.2, 3.15], [3.04, 10.41, 5.9], [8.69, 1.09, 2.05], [0.04, 0.32, 5.13], [3.82, 8.44, 1.77], [0.46, 9.45, 9.49], [2.57, 0.14, 3.04], [5.95, 1.1, 0.68], [0.77, 8.85, 4.14], [10.6, 6.71, 1.87], [0.67, 3.19, 6.1], [7.84, 1.98, 8.19], [2.03, 6.72, 0.16], [3.82, 5.14, 9.12], [8.04, 10.95, 5.12], [0.67, 2.86, 10.05], [3.39, 10.36, 8.86], [1.24, 4.48, 1.87], [0.92, 5.39, 8.82], [0.25, 7.56, 7.12], [5.58, 8.85, 5.48], [8.68, 3.58, 10.34], [6.58, 7.79, 1.13], [1.24, 0.51, 0.31], [3.52, 2.11, 9.86], [6.53, 1.99, 3.5], [9.16, 9.22, 2.87], [6.57, 7.15, 7.82], [1.13, 1.02, 7.88], [1.4, 5.6, 4.67], [9.74, 6.61, 4.54], [5.52, 4.06, 5.06], [8.79, 4.18, 6.21], [3.08, 3.29, 3.71], [4.52, 7.78, 9.94], [9.1, 5.99, 8.85], [9.71, 10.56, 7.54], [6.44, 5.43, 10.26], [9.21, 8.49, 0.08], [7.47, 10.22, 9.36], [6.24, 5.19, 2.42], [3.64, 7.78, 7.29], [5.25, 3.12, 7.69]]}}, "density": {"method": "The volume that VASP's r²SCAN gave after the learned potential's quench.", "known_error": "Against 31 measured amorphous metals it was 3% high on average, and its root-mean-square error in a change was 9%.", "g_per_cm3": 6.67}}